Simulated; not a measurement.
{"formula": "BaYCuS3", "space_group": "P2_1/m", "property": "effective masses", "method": {"name": "r²SCAN without spin–orbit coupling or phonons, as the bare bands' conductivity masses, averaged over each edge's carriers at 300 K", "program": "The DFT code and BoltzTraP2 26.3.1"}, "notes": ["A carrier's mass is the harmonic mean over directions.", "The distance to the next band is the least at one k-point, among the states within 0.1 eV of the edge.", "Values are capped at 50 mₑ. A heavier mass is only rough, and the interpolation's noise can make it far too light.", "The remaining notes are on the crystal's structure and ground state.", "r²SCAN puts Cu's and Ag's filled d levels too high, so such a compound's gap is typically 0.6 to 1.1 eV too narrow, and can close."], "caution": "Some of these results are doubtful; see the notes after them.", "values": {"electron_mass_mₑ": 0.57, "electron_masses_by_direction_mₑ": {"along b": 0.33, "along a": 0.46, "normal to the ab plane": 30}, "electron_density_of_states_mass_mₑ": 1.2, "effective_density_of_conduction_states_at_300_K_per_cm3": 3.4e+19, "conduction_bottom_at": "Γ", "distance_to_the_next_conduction_band_eV": 0.53, "hole_mass_mₑ": 1.6, "hole_masses_by_direction_mₑ": {"along b": 0.57, "at 8° from [101]": 12, "at 6° from [10−1]": "over 50"}, "hole_density_of_states_mass_mₑ": 4.2, "effective_density_of_valence_states_at_300_K_per_cm3": 2.2e+20, "valence_top_at": "Γ", "distance_to_the_next_valence_band_eV": 0.11}, "structure": {"cell": {"a": 8.549, "b": 3.998, "c": 8.855, "beta": 105.57}, "sites": [["Ba", "2e", 0.1936, 0.25, 0.2427], ["Y", "2e", 0.6731, 0.25, 0.1632], ["Cu", "2e", 0.083, 0.25, 0.5925], ["S", "2e", 0.1141, 0.25, 0.8621], ["S", "2e", 0.5502, 0.25, 0.8381], ["S", "2e", 0.7966, 0.25, 0.4774]], "relaxed_in": "r²SCAN", "starting_structure": "a calculated one from the Open Quantum Materials Database"}, "ground_state": {"method": "r²SCAN", "program": "dft", "energy_above_hull_meV_per_atom": 35, "magnetic_order": "none"}, "notes_on_the_results": {"notes": ["Holes, whose edge lies at Γ: 0.57 mₑ along b, 12.5 at 8° from [101] and 55 at 6° from [10−1], with a harmonic mean of 1.62. Their density-of-states mass, with all bands and valleys, is 4.25 mₑ. At the edge's own wavevector, the next band lies 0.18 eV lower. Among the states within 0.1 eV of the edge, that vertical distance falls to about 0.11 eV.", "The gap of these bands, 0.97 eV, is well under HSE06's with spin–orbit coupling, 1.69, so their edges may be other states than the real ones, or have other shapes.", "The remaining notes are on the crystal's structure and ground state.", "The crystal lies 35 meV per atom above another structure of this formula, one from the Materials Project in space group Cmcm."], "on_the_method": {"known_error": "These bands' gap is far from HSE06's, which our tests don't cover, and a light band's mass can then be off by a factor of two or more."}}, "run_times": {"this_property": ["r²SCAN single point with band energies, 5 runs (12 atoms, 72 k-points): from 11 s (bands at 56 k-points) to 19 s (bands at 320 k-points) on 16 vCPUs (AMD EPYC), summing to 71 s.", "r²SCAN single point with band energies (12 atoms, 72 k-points, bands at 15 k-points): 14 s on 4 vCPUs (AMD EPYC).", "BoltzTraP2, band interpolation and Boltzmann transport (12 atoms, 3 bands, 442 irreducible k-points): 16 s on 4 vCPUs (AMD EPYC).", "Together these used 21 vCPU-minutes."]}}